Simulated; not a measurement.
{"formula": "Sc3MgPd12", "space_group": "P4/mmm", "property": "plasma frequency and Fermi velocity", "method": {"name": "r²SCAN", "program": "The DFT code and BoltzTraP2 26.3.1", "known_error": "In our tests on 28 metals, its plasma frequencies missed the measured ones by 13% in the median and were mostly too high, most of all in the magnets Fe and FeSn, at 1.7 and 2.6 times the measured."}, "notes": ["BoltzTraP2 interpolated the bands from 10008 irreducible k-points. The sums over the Fermi surface are at 300 K, without spin–orbit coupling. The plasma frequency is Drude's, unscreened. All electrons are taken to have one mean free path λ, which isn't calculated. Correlations that make electrons heavier are left out."], "values": {"plasma_frequency_eV": 4.36, "rms_fermi_velocity_1e5_m_per_s": 3.93, "resistivity_times_mean_free_path_1e-16_ohm_m2": 12.1, "lowest_plasma_frequency_eV": 3.64, "highest_plasma_frequency_eV": 4.68, "resistivity_times_mean_free_path_along_best_axis_1e-16_ohm_m2": 10.9, "resistivity_times_mean_free_path_along_worst_axis_1e-16_ohm_m2": 15.8}, "structure": {"cell": {"a": 3.966, "c": 15.837}, "sites": [["Sc", "1a", 0, 0, 0], ["Sc", "2g", 0, 0, 0.2523], ["Mg", "1b", 0, 0, 0.5], ["Pd", "1c", 0.5, 0.5, 0], ["Pd", "1d", 0.5, 0.5, 0.5], ["Pd", "2h", 0.5, 0.5, 0.2505], ["Pd", "4i", 0, 0.5, 0.1254], ["Pd", "4i", 0, 0.5, 0.3762]], "relaxed_in": "r²SCAN", "starting_structure": "a calculated one from the Alexandria database"}, "ground_state": {"method": "r²SCAN", "program": "dft", "energy_above_hull_meV_per_atom": 3, "magnetic_order": "none"}, "notes_on_the_results": {"notes": ["The plasma frequency is 4.68 eV in the ab plane and 3.64 along c, with a root mean square of 4.36. On their own k-mesh, these sums have 0.73 states per eV and atom at the Fermi level.", "The resistivity times λ is 10.9 × 10⁻¹⁶ Ω m² in the ab plane and 15.8 along c, with a harmonic mean of 12.1."]}, "run_times": {"this_property": ["r²SCAN single point with band energies, 35 runs (16 atoms, 196 k-points): from 10 s (bands at 44 k-points) to 2.1 min (bands at 320 k-points) on 16 vCPUs, summing to 24 min.", "BoltzTraP2, band interpolation and Boltzmann transport, 5 runs (16 atoms): from 6 s (12 bands, 44 irreducible k-points) to 25 s (12 bands, 1,356 irreducible k-points) on 4 vCPUs (AMD EPYC), summing to 60 s.", "BoltzTraP2, band interpolation and Boltzmann transport, 2 runs (16 atoms, 12 bands): 3.2 min (3,750 irreducible k-points) and 7.9 min (10,008 irreducible k-points) on 32 vCPUs.", "Together these used 12 vCPU-hours."]}}